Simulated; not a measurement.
{"formula": "TaNiIrAl", "space_group": "F-43m", "property": "magnetic ground state among collinear orders", "method": {"name": "r²SCAN", "program": "dft", "known_error": "On metals of V to Ni other than oxides and halides in our tests, it told rightly whether a magnet has a net moment or is an antiferromagnet in 82 of 96, made strong magnets' net moments 14% too large on average, and gave moments to 13 of 22 that have no magnetic order. Its competing phases and elements may have used any of our builds. Put on one zero, their energies agreed within 0.13 meV per atom in nine of ten, but about one magnetic run in fifty ended in another state."}, "notes": ["The moments are spins alone, and a site's is that within a sphere whose radius is about 0.4 of its atom's shortest bond.", "The values with spin–orbit coupling rest on a further run, with no atom moved and the spins started along c. All the others leave it out.", "Moments that are too large can reverse the polarisation's sign, as they do in iron.", "In our tests r²SCAN made most magnetic metals' net moments too large, a few by over half. A weak moment can be several times too large, and even a large one may not be real."], "caution": "Some of these results are doubtful; see the notes after them.", "structure": {"cell": {"a": 6.114}, "sites": [["Ta", "4a", 0, 0, 0], ["Ni", "4c", 0.25, 0.25, 0.25], ["Ir", "4d", 0.75, 0.75, 0.75], ["Al", "4b", 0.5, 0.5, 0.5]], "relaxed_in": "r²SCAN", "starting_structure": "a calculated one from the Alexandria database"}, "values": {"magnetic_order": "ferromagnetic", "kind_of_order_is_decided_in_this_method": true, "net_moment_μB_per_formula_unit": 0.91, "magnetisation_T": 0.19, "site_moments_μB": {"Ta": 0.15, "Ni": 0.52, "Ir": 0.13}, "spin_polarisation_at_fermi_level_percent": -35, "with_spin_orbit": {"sizes_of_spin_moments_μB": {"Ni": 0.51}, "net_spin_moment_μB_per_formula_unit": 0.88}, "without_it_on_the_same_k_points": {"sizes_of_spin_moments_μB": {"Ni": 0.52}, "net_spin_moment_μB_per_formula_unit": 0.91}, "list_of_orders": [{"order": "parallel spins", "energy_meV_per_magnetic_atom": 0}, {"order": "spins opposed in half of the Ni–Ni pairs at 4.32 Å (0.2 μB on Ni)", "energy_meV_per_magnetic_atom": 9.9}, {"order": "no moments", "energy_meV_per_magnetic_atom": 10.2}]}, "ground_state": {"method": "r²SCAN", "program": "dft", "energy_above_hull_meV_per_atom": 82}, "notes_on_the_results": {"notes": ["By their coarse meshes of k-points, the list's energies can be several meV off.", "The polarisation is averaged over about 0.1 eV, and is negative since it favours the minority spin.", "This is the lowest state found from six collinear starts. The list's distances and energies, per Ni, are from rougher runs with fewer k-points, on the structure relaxed from parallel spins. With the two compared states relaxed and with the full k-points, the best other state, which has no moments, lies 12.7 meV per Ni higher. An order that turns over less often, as with two layers up and two down, or unevenly, as with one spin in four, lies closer to parallel spins, at +9.9 meV per Ni in the rougher runs, but isn't counted as the best other state."]}}